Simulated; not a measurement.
{"formula": "Ba2MnO3", "space_group": "C2/c", "property": "Raman spectrum", "method": {"name": "harmonic modes at Γ, from force constants by displacements in r²SCAN+U, and Raman tensors by perturbation theory in PBEsol, with Placzek's formula for a powder's areas at 532 nm and 300 K, off resonance", "program": "The DFT code, with our own scripts for the modes, their symmetries and their areas", "known_error": "In our tests on 11 magnets with a gap, ten of them with a U, half of 62 measured Raman lines were met within 1.2%, and nine in ten within 3.8%."}, "notes": ["Strongest means of largest area. Widths aren't calculated, and a narrow line may stand taller.", "At third order the DFT code takes a magnet only in a GGA without a U, whose gap is usually far too narrow, and the response may then be several times too large. So the lines' areas, the permittivity and any longitudinal frequency are unsettled, and nothing that rests on them counts as a value.", "Only a few kinds of bond are examined in naming a mode's motion, so it may also stretch others.", "The magnetic order has less symmetry than the atoms, and the modes are averaged over its domains, so any splitting that it causes is left out.", "Scattering by magnons is left out.", "The remaining notes are on the crystal's structure and ground state.", "A measured crystal that otherwise matches it is reported with a distortion to a lower symmetry, which the calculated one lacks.", "In our tests on oxides of divalent Mn or Ni, the gap in r²SCAN with a U was mostly too narrow, by up to 1.8 eV.", "r²SCAN+U can choose the wrong magnetic order, or give one to a crystal that really has none."], "caution": "Some of these results are doubtful; see the notes after them.", "values": {"lines_allowed_by_symmetry": 36, "strongest_line_cm-1": null, "strongest_line_percent_of_area": null, "strongest_line_efficiency_1e-9_per_cm_per_sr": null, "total_efficiency_1e-9_per_cm_per_sr": null, "lines": [{"frequency_cm-1": 56, "symmetry": "Bg", "area_percent_of_strongest": null, "kinetic_energy_and_motion": "Ba 77%, Mn 15%"}, {"frequency_cm-1": 69, "symmetry": "Ag", "area_percent_of_strongest": null, "kinetic_energy_and_motion": "Ba 80%"}, {"frequency_cm-1": 80, "symmetry": "Ag", "area_percent_of_strongest": null, "kinetic_energy_and_motion": "Ba 88%"}, {"frequency_cm-1": 85, "symmetry": "Bg", "area_percent_of_strongest": null, "kinetic_energy_and_motion": "Ba 90%"}, {"frequency_cm-1": 87, "symmetry": "Ag", "area_percent_of_strongest": null, "kinetic_energy_and_motion": "Ba 86%"}, {"frequency_cm-1": 91, "symmetry": "Bg", "area_percent_of_strongest": null, "kinetic_energy_and_motion": "Ba 97%"}, {"frequency_cm-1": 101, "symmetry": "Bg", "area_percent_of_strongest": null, "kinetic_energy_and_motion": "Ba 98%"}, {"frequency_cm-1": 105, "symmetry": "Ag", "area_percent_of_strongest": null, "kinetic_energy_and_motion": "Ba 94%"}, {"frequency_cm-1": 109, "symmetry": "Bg", "area_percent_of_strongest": null, "kinetic_energy_and_motion": "Ba 86%"}, {"frequency_cm-1": 120, "symmetry": "Ag", "area_percent_of_strongest": null, "kinetic_energy_and_motion": "Ba 82%"}, {"frequency_cm-1": 121, "symmetry": "Bg", "area_percent_of_strongest": null, "kinetic_energy_and_motion": "Ba 77%"}, {"frequency_cm-1": 129, "symmetry": "Bg", "area_percent_of_strongest": null, "kinetic_energy_and_motion": "Mn 44%, Ba 30%, O 26%"}, {"frequency_cm-1": 131, "symmetry": "Ag", "area_percent_of_strongest": null, "kinetic_energy_and_motion": "Ba 85%"}, {"frequency_cm-1": 143, "symmetry": "Ag", "area_percent_of_strongest": null, "kinetic_energy_and_motion": "O 58%, Ba 29%"}, {"frequency_cm-1": 156, "symmetry": "Bg", "area_percent_of_strongest": null, "kinetic_energy_and_motion": "O 68%, Mn 22%"}, {"frequency_cm-1": 159, "symmetry": "Ag", "area_percent_of_strongest": null, "kinetic_energy_and_motion": "Mn 45%, O 33%, Ba 22%"}, {"frequency_cm-1": 167, "symmetry": "Bg", "area_percent_of_strongest": null, "kinetic_energy_and_motion": "Mn 44%, O 33%, Ba 23%"}, {"frequency_cm-1": 175, "symmetry": "Ag", "area_percent_of_strongest": null, "kinetic_energy_and_motion": "O 59%, Mn 21%, Ba 20%"}, {"frequency_cm-1": 183, "symmetry": "Bg", "area_percent_of_strongest": null, "kinetic_energy_and_motion": "O 58%, Mn 39%"}, {"frequency_cm-1": 194, "symmetry": "Bg", "area_percent_of_strongest": null, "kinetic_energy_and_motion": "O 69%, Mn 26%"}, {"frequency_cm-1": 206, "symmetry": "Ag", "area_percent_of_strongest": null, "kinetic_energy_and_motion": "O 72%, Mn 24%"}, {"frequency_cm-1": 228, "symmetry": "Bg", "area_percent_of_strongest": null, "kinetic_energy_and_motion": "O 85%"}, {"frequency_cm-1": 233, "symmetry": "Ag", "area_percent_of_strongest": null, "kinetic_energy_and_motion": "O 91%"}, {"frequency_cm-1": 241, "symmetry": "Bg", "area_percent_of_strongest": null, "kinetic_energy_and_motion": "O 95%"}, {"frequency_cm-1": 243, "symmetry": "Ag", "area_percent_of_strongest": null, "kinetic_energy_and_motion": "Mn 52%, O 45%"}, {"frequency_cm-1": 268, "symmetry": "Ag", "area_percent_of_strongest": null, "kinetic_energy_and_motion": "O 69%, Mn 29%"}, {"frequency_cm-1": 285, "symmetry": "Bg", "area_percent_of_strongest": null, "kinetic_energy_and_motion": "O 91%"}, {"frequency_cm-1": 306, "symmetry": "Ag", "area_percent_of_strongest": null, "kinetic_energy_and_motion": "O 88%"}, {"frequency_cm-1": 325, "symmetry": "Bg", "area_percent_of_strongest": null, "kinetic_energy_and_motion": "O 95%"}, {"frequency_cm-1": 385, "symmetry": "Ag", "area_percent_of_strongest": null, "kinetic_energy_and_motion": "O 80%, Mn 19%; stretches Mn–O"}, {"frequency_cm-1": 399, "symmetry": "Bg", "area_percent_of_strongest": null, "kinetic_energy_and_motion": "O 86%; stretches Mn–O"}, {"frequency_cm-1": 408, "symmetry": "Ag", "area_percent_of_strongest": null, "kinetic_energy_and_motion": "O 77%, Mn 23%; stretches Mn–O"}, {"frequency_cm-1": 446, "symmetry": "Bg", "area_percent_of_strongest": null, "kinetic_energy_and_motion": "O 92%; stretches Mn–O"}, {"frequency_cm-1": 461, "symmetry": "Bg", "area_percent_of_strongest": null, "kinetic_energy_and_motion": "O 85%; stretches Mn–O"}, {"frequency_cm-1": 464, "symmetry": "Ag", "area_percent_of_strongest": null, "kinetic_energy_and_motion": "O 97%; stretches Mn–O"}, {"frequency_cm-1": 591, "symmetry": "Bg", "area_percent_of_strongest": null, "kinetic_energy_and_motion": "O 93%; stretches Mn–O"}], "optical_modes_by_where_symmetry_allows_them": {"Raman": "17Ag + 19Bg", "infrared": "16Au + 17Bu"}, "mean_electronic_permittivity_in_PBEsol": null}, "structure": {"cell": {"a": 5.825, "b": 11.6, "c": 12.696, "beta": 93.76}, "sites": [["Ba", "8f", 0.2292, 0.2056, 0.3498], ["Ba", "8f", 0.2353, 0.1052, 0.9262], ["Mn", "8f", 0.2156, 0.4967, 0.8323], ["O", "4e", 0, 0.005, 0.25], ["O", "4e", 0, 0.3929, 0.25], ["O", "8f", 0.1842, 0.3268, 0.8683], ["O", "8f", 0.2276, 0.0979, 0.5357]], "relaxed_in": "r²SCAN+U (U = 1.7 eV on Mn)", "starting_structure": "a measured one from the Crystallography Open Database"}, "ground_state": {"method": "r²SCAN+U", "program": "dft", "energy_above_hull_meV_per_atom": 0, "magnetic_order": "antiferromagnetic"}, "notes_on_the_results": {"notes": ["By the unsettled areas, the line of largest area, at 464 cm⁻¹ and of symmetry Ag, has an efficiency of 1664 × 10⁻⁹ per cm and steradian, and 44% of the area of all the lines. Together, they have 3764 × 10⁻⁹ per cm and steradian.", "In the vibration at 464 cm⁻¹, with the largest move of an atom taken as 0.1 Å, the first-order changes of length include −0.01 to +0.10 Å for Mn–O (2.02 to 2.05 Å long, and changing most at 2.03) and −0.10 to +0.02 Å for Ba–O (2.67 to 3.14 Å long, and changing most at 2.69).", "For the three strongest lines by the unsettled areas, the sites with at least 15% of the kinetic energy are: O3 (45%) and O4 (39%) in the Ag line at 464 cm⁻¹; O4 (52%), Mn (24%) and O3 (18%) in the Ag line at 206 cm⁻¹; O3 (34%) and Mn (21%) in the Ag line at 175 cm⁻¹. An element's sites are numbered in the structure's order.", "With a least direct gap of only 1.69 eV in PBEsol, the Raman strengths are rough, and in our test a gap of 1.2 eV gave ZnO the wrong strongest line. They grow fast as a gap narrows, so any error in the gap shows in them, and a laser of 2.33 eV that is near the real gap, or above it, gives other strengths, by resonance.", "A separate calculation of its harmonic spectrum, by frozen waves, found no imaginary mode at its own wavevectors.", "The remaining notes are on the crystal's structure and ground state.", "The crystal's relaxation began in space group Cc with 24 atoms in the primitive cell, and ended within 0.03 Å of the higher symmetry of space group C2/c."]}, "run_times": {"this_property": ["r²SCAN+U finite-difference Γ-point phonons with their ground state (24 atoms, 40 k-points, spin-polarised): 58 min on 16 vCPUs (AMD EPYC).", "PBEsol single point, 2 runs (24 atoms, 24 k-points, spin-polarised): 15 to 23 s each on 4 vCPUs (AMD EPYC).", "PBEsol single point (24 atoms, 120 k-points, spin-polarised): 18 s on 16 vCPUs (AMD EPYC).", "PBEsol DFPT Raman tensors and χ⁽²⁾ with their ground state (24 atoms, 32 k-points, 256-point k-mesh for the field's response in a reduced basis, spin-polarised): 86 min on 32 vCPUs (Intel Xeon).", "PBEsol single point with band energies, 3 runs (24 atoms, 120 k-points, spin-polarised): from 91 s (bands at 33 k-points) to 98 s (bands at 36 k-points) on 16 vCPUs (Intel Xeon), summing to 4.7 min.", "Together these used 63 vCPU-hours."]}}